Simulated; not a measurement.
{"formula": "CsAgO", "space_group": "I4/mmm", "property": "band gap under pressure", "method": {"name": "r²SCAN+rVV10, from cells of slightly less and more volume with the shape and atoms relaxed, at 0 K", "program": "dft", "known_error": "In our tests of r²SCAN on nine mostly stiff crystals without moments, the gap's dE/d ln V was on average 1.0 eV from the measured one and its dE/dP 7 meV per GPa, though a soft crystal's error per GPa can be many times that."}, "notes": ["The remaining notes are on the crystal's structure and ground state.", "A measured crystal that otherwise matches it is reported with a distortion to a lower symmetry, which the calculated one lacks.", "r²SCAN+rVV10 puts Cu's and Ag's filled d levels too high, so such a compound's gap is typically 0.8 to 1.5 eV too narrow, and can close."], "caution": "Some of these results are doubtful; see the notes after them.", "values": {"gap_slope_with_pressure_meV_per_GPa": null, "gap_slope_with_log_volume_eV": null, "least_direct_gap_slope_with_log_volume_eV": null, "hydrostatic_bulk_modulus_GPa": 26.5}, "structure": {"cell": {"a": 10.131, "c": 6.129}, "sites": [["Cs", "8i", 0.3036, 0, 0], ["Ag", "8h", 0.3572, 0.3572, 0], ["O", "8j", 0.2144, 0.5, 0]], "relaxed_in": "r²SCAN+rVV10", "starting_structure": "a measured one from the Crystallography Open Database"}, "ground_state": {"method": "r²SCAN+rVV10", "program": "dft", "energy_above_hull_meV_per_atom": 0, "band_gap_eV": 1.8, "magnetic_order": "none"}, "notes_on_the_results": {"notes": ["With 2% less and more volume (steps of 0.02 in ln V), and the shape and atoms relaxed, the pressure changes by +0.55 and −0.51 GPa, which is a bulk modulus of 26.5 GPa. Each 1% of volume changes a by 0.36% and c by 0.28%.", "The r²SCAN+rVV10 gap changes by −29 meV when squeezed and by +12 meV when stretched. Those make no single slope. The squeezed side alone gives a dE/d ln V of 1.43 eV and the stretched side 0.61, and neither counts as a result.", "The least direct gap changes by −29 meV when squeezed and by +12 meV when stretched. Those make no single slope. The squeezed side alone gives a dE/d ln V of 1.43 eV and the stretched side 0.61, and neither counts as a result.", "The remaining notes are on the crystal's structure and ground state.", "The crystal's relaxation began in space group I4/m with 12 atoms in the primitive cell, and ended within 0.03 Å of the higher symmetry of space group I4/mmm.", "Learned potentials relaxed some other structures of this formula and put them higher, and DFT didn't calculate them, so one may still be lower."]}, "run_times": {"this_property": ["r²SCAN+rVV10 relaxation in a fixed cell, 5 runs (12 atoms, 160 k-points): from 9 s (1 step) to 14 s (4 steps) on 16 vCPUs (AMD EPYC), summing to 59 s.", "r²SCAN+rVV10 single point with band energies, 3 runs (12 atoms, 32 k-points, bands at 34 k-points): 12 s each on 4 vCPUs (AMD EPYC), summing to 36 s.", "Together these used 18 vCPU-minutes."]}}